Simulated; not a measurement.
{"material": "amorphous Hf₀.₉Sr₀.₁O₁.₉ on monolayer MoS₂", "family": "amorphous insulators on monolayer channels", "design": {"channel": "MoS2", "host": "Hf", "guest": "Sr", "share": 0.1, "nitrogen": 0}, "what": "one periodic stack of partly crystallised Hf₀.₉Sr₀.₁O₁.₉ and monolayer MoS₂, with two interfaces", "formula": "Hf34Mo12Sr4H8O76S24", "method": "A stack is periodic, with one perfect trigonal prismatic sheet of 12 formula units between the two faces of a film of the insulator. The film was melted and quenched alone by the learned potential PET-MAD, with every mass set to 25 u, and four hydrogens on each face, which extra anions balance (two H₂O in an oxide). Restraints kept it within 21 Å, the anions apart, and each hydrogen on an anion near its face. That potential, with D3's dispersion, laid the sheet on the film and set the stack's height. Then r²SCAN+rVV10 relaxed its atoms for up to about eight steps at Γ, and r²SCAN at one other k-point lined up the sheet and the film's middle by the potentials at their atoms. The insulator's edges are medians over 6 cells of the glass alone, which PET-MAD quenched and r²SCAN relaxed. They are from PBE0 with 1/ε∞ of exact exchange, in one snapshot of PET-MAD's zero-point and 300 K vibrations. The sheet is cut from the 2H crystal, as r²SCAN+rVV10 relaxes that. Its edges are the free sheet's in HSE06, each moved as spin–orbit coupling moves r²SCAN's. The code is our DFT code, but for the crystal, the spin–orbit shifts and the glass's ε∞, which are VASP's.", "check_against_measurements": {"summary": "This method failed its check, against 20 barriers for holes by photoemission on MoS₂ and WS₂ of one or more layers. A change of insulator was 1.31 eV off (root mean square), where 0.5 was allowed and predicting no change gives 1.28. The values were 1.0 eV off, and the worst, one each of TiO₂ and ZnO, 2.5 eV. Three changes of channel on silica were 0.95 eV off, against 0.57. Six conduction edges by internal photoemission were from 0.4 eV too low to 1.4 eV too high. These figures are from before hydrogen was tethered to the anions in the melt. The channel's gap, which the barrier for electrons subtracts, is unchecked, as are the density, the permittivity and the bonds.", "properties": {}}, "caveats": ["The barriers rest on the dipoles of the film's faces, which the potential and the assumed amount of hydrogen set, and the standard errors leave that out. The potential feels no long-range field, and nothing keeps a film unpolarised. So a stack's barriers are for the film's middle, between faces whose own can differ by 2 eV. An insulator that is grown on a sheet may meet it quite differently, and its screening of the sheet's gap isn't included.", "A stack has a gap if r²SCAN gives it over 0.3 eV at its one k-point. The others are averaged in, and the mean is unsound if they are the majority.", "By our own rule, a cell is partly crystallised if its cations' strongest Bragg peak is over half a perfect crystal's. Glassy ones have 0.15 to 0.4 of it, and some lie between.", "The hybrid's gaps of these glasses can miss those of real films by about 2 eV either way. Silica's is 9.9 eV against a measured 8.9 (Afanas'ev and Stesmans, 2000).", "The quick quench leaves defects in some films, such as molecules of water, or silicon with under four anions."], "against_photoemission": "This very pair wasn't compared. In the check's HfO₂ on multilayer MoS₂, the barrier for holes is 0.19 eV above the median of 2 series of measurements (whose values span 0.2 eV). This design may miss by another amount.", "this_stack": {"electron_barrier_ev": 3.168, "hole_barrier_ev": 0.874, "r2scan_gap_at_one_k_point_ev": 1.718}, "mean_of_all_stacks": {"electron_barrier_ev": 2.773, "hole_barrier_ev": 1.268, "percent_with_a_gap": 100.0}, "partly_crystallised": true, "strongest_bragg_peak_of_the_cations": 0.509, "closest_pair_across_without_hydrogen": {"atoms": "S–O", "angstrom": 3.12}, "hydrogens_on_no_anion": 0, "oxygens_with_two_or_more_hydrogens": 1, "quench_ps": 13.8, "structure_from_learned_potential": {"lattice_angstrom": [[11.0, 0.0, 0.0], [-5.5, 9.526, 0.0], [0.0, 0.0, 24.85]], "sites_fractional": [["Mo", 0.1586, 0.6587, 0.0587], ["S", 0.8253, 0.3256, 0.9983], ["S", 0.825, 0.3248, 0.1203], ["Mo", 0.325, 0.9922, 0.0586], ["S", 0.9913, 0.6587, 0.9963], ["S", 0.9917, 0.6596, 0.1213], ["Mo", 0.1582, 0.1586, 0.0586], ["S", 0.8252, 0.825, 0.9958], ["S", 0.8249, 0.8256, 0.1211], ["Mo", 0.3266, 0.4919, 0.0586], ["S", 0.9921, 0.1583, 0.9958], ["S", 0.9909, 0.1572, 0.1209], ["Mo", 0.4923, 0.8249, 0.0587], ["S", 0.1594, 0.4919, 0.9961], ["S", 0.1597, 0.4916, 0.1204], ["Mo", 0.4919, 0.3256, 0.059], ["S", 0.1581, 0.992, 0.9961], ["S", 0.1579, 0.9921, 0.1211], ["Mo", 0.6585, 0.6586, 0.0586], ["S", 0.3258, 0.3254, 0.9962], ["S", 0.3251, 0.3252, 0.1214], ["Mo", 0.825, 0.9915, 0.0583], ["S", 0.4922, 0.6585, 0.9961], ["S", 0.4925, 0.6589, 0.1212], ["Mo", 0.6564, 0.1561, 0.0593], ["S", 0.3254, 0.8251, 0.9962], ["S", 0.3262, 0.8263, 0.1211], ["Mo", 0.8244, 0.4935, 0.0591], ["S", 0.4922, 0.1593, 0.9963], ["S", 0.4911, 0.1587, 0.1216], ["Mo", 0.9913, 0.8256, 0.0586], ["S", 0.6581, 0.4917, 0.9962], ["S", 0.6579, 0.4928, 0.1217], ["Mo", 0.9934, 0.3238, 0.0584], ["S", 0.6578, 0.9918, 0.9963], ["S", 0.6586, 0.991, 0.1216], ["Hf", 0.9427, 0.3334, 0.3934], ["O", 0.4977, 0.0309, 0.4252], ["O", 0.0574, 0.2454, 0.2477], ["Hf", 0.7414, 0.9725, 0.7814], ["Hf", 0.2902, 0.636, 0.4282], ["O", 0.0798, 0.0462, 0.4349], ["O", 0.3617, 0.7489, 0.4983], ["O", 0.7354, 0.4832, 0.6164], ["O", 0.0096, 0.7585, 0.3425], ["O", 0.6484, 0.8869, 0.4437], ["O", 0.0347, 0.603, 0.581], ["Hf", 0.0284, 0.2952, 0.5272], ["O", 0.7151, 0.3672, 0.2454], ["Hf", 0.6911, 0.3975, 0.4531], ["O", 0.1849, 0.3734, 0.5873], ["O", 0.6036, 0.7447, 0.79], ["Hf", 0.3557, 0.2797, 0.7381], ["Hf", 0.0791, 0.3183, 0.7579], ["Hf", 0.829, 0.1061, 0.6369], ["O", 0.5469, 0.5127, 0.7373], ["O", 0.7435, 0.2265, 0.6572], ["Hf", 0.9204, 0.6645, 0.6308], ["O", 0.2222, 0.302, 0.4885], ["Hf", 0.3291, 0.0328, 0.6266], ["Hf", 0.4302, 0.1491, 0.3834], ["O", 0.1386, 0.1638, 0.7514], ["Hf", 0.3455, 0.5434, 0.5379], ["Hf", 0.7023, 0.2426, 0.3066], ["O", 0.7326, 0.0228, 0.8671], ["O", 0.0014, 0.5696, 0.6814], ["O", 0.1721, 0.6558, 0.2369], ["Hf", 0.4123, 0.6184, 0.7528], ["O", 0.9595, 0.0173, 0.6617], ["O", 0.3306, 0.356, 0.6696], ["O", 0.1628, 0.4324, 0.3972], ["Sr", 0.5739, 0.5625, 0.6388], ["O", 0.1522, 0.5065, 0.5037], ["Hf", 0.3522, 0.9372, 0.791], ["O", 0.1509, 0.7124, 0.4403], ["O", 0.4225, 0.945, 0.6751], ["O", 0.9194, 0.9219, 0.2683], ["Hf", 0.8118, 0.4245, 0.8172], ["O", 0.6913, 0.59, 0.3018], ["Hf", 0.8424, 0.7752, 0.3249], ["O", 0.924, 0.6248, 0.7846], ["Hf", 0.1829, 0.2495, 0.4071], ["Hf", 0.0948, 0.4844, 0.6343], ["O", 0.9022, 0.1649, 0.7864], ["O", 0.6483, 0.9829, 0.596], ["O", 0.8756, 0.8865, 0.7758], ["O", 0.0232, 0.2804, 0.6757], ["O", 0.4876, 0.7095, 0.6816], ["O", 0.4514, 0.434, 0.5561], ["Hf", 0.5754, 0.949, 0.3758], ["O", 0.6978, 0.2937, 0.5171], ["O", 0.7574, 0.1483, 0.375], ["Hf", 0.6678, 0.2923, 0.5981], ["Hf", 0.1494, 0.2028, 0.6395], ["O", 0.7544, 0.9181, 0.3454], ["Hf", 0.8988, 0.0831, 0.2897], ["O", 0.7158, 0.0145, 0.7046], ["Sr", 0.5512, 0.0105, 0.5114], ["O", 0.0863, 0.851, 0.508], ["Hf", 0.9892, 0.9279, 0.5587], ["O", 0.0192, 0.4522, 0.7959], ["Hf", 0.4637, 0.8225, 0.6255], ["Hf", 0.0284, 0.9314, 0.7191], ["Hf", 0.7347, 0.653, 0.7739], ["O", 0.3311, 0.8827, 0.576], ["O", 0.4413, 0.5907, 0.4612], ["O", 0.9172, 0.3193, 0.5852], ["O", 0.2071, 0.1116, 0.5762], ["O", 0.4174, 0.1374, 0.7637], ["O", 0.1962, 0.5271, 0.7106], ["O", 0.2869, 0.6338, 0.6013], ["O", 0.5433, 0.7079, 0.5609], ["O", 0.7135, 0.3124, 0.7572], ["Sr", 0.9822, 0.4234, 0.2283], ["Sr", 0.2419, 0.8223, 0.3063], ["O", 0.3155, 0.9394, 0.8668], ["O", 0.2452, 0.9704, 0.3816], ["O", 0.3922, 0.7627, 0.3666], ["O", 0.9329, 0.1959, 0.4591], ["O", 0.6327, 0.3226, 0.3715], ["O", 0.2952, 0.4143, 0.7803], ["Hf", 0.0723, 0.8465, 0.4199], ["O", 0.4614, 0.1593, 0.5648], ["O", 0.504, 0.0616, 0.3215], ["O", 0.6948, 0.5146, 0.8313], ["O", 0.3105, 0.729, 0.7813], ["O", 0.695, 0.5718, 0.4741], ["Hf", 0.6529, 0.7216, 0.4929], ["O", 0.8545, 0.7231, 0.6986], ["O", 0.9722, 0.1139, 0.5723], ["O", 0.8456, 0.904, 0.4997], ["Hf", 0.5975, 0.1395, 0.7176], ["O", 0.3265, 0.2535, 0.3632], ["O", 0.507, 0.2148, 0.6611], ["O", 0.9126, 0.3804, 0.3205], ["O", 0.884, 0.4434, 0.4344], ["Hf", 0.3624, 0.2513, 0.5242], ["O", 0.0018, 0.1618, 0.3616], ["O", 0.558, 0.999, 0.7819], ["O", 0.8294, 0.7493, 0.5822], ["O", 0.864, 0.8097, 0.4063], ["O", 0.2306, 0.0905, 0.6818], ["O", 0.7633, 0.1314, 0.2602], ["O", 0.773, 0.2805, 0.8756], ["O", 0.0873, 0.8669, 0.6268], ["O", 0.4622, 0.2549, 0.4569], ["Hf", 0.178, 0.7272, 0.527], ["Hf", 0.0992, 0.6341, 0.753], ["Hf", 0.8661, 0.9956, 0.4228], ["O", 0.1599, 0.8549, 0.7497], ["H", 0.7056, 0.4493, 0.2508], ["H", 0.2274, 0.685, 0.2045], ["H", 0.1477, 0.2542, 0.2416], ["H", 0.6448, 0.508, 0.3245], ["H", 0.3218, 0.0104, 0.8909], ["H", 0.7827, 0.2972, 0.9139], ["H", 0.6494, 0.9679, 0.8883], ["H", 0.7538, 0.1239, 0.8697]]}, "structure_after_r2scan": {"lattice_angstrom": [[11.0, 0.0, 0.0], [-5.5, 9.526, 0.0], [0.0, 0.0, 24.85]], "sites_fractional": [["Mo", 0.1586, 0.5956, 0.0578], ["S", 0.8253, 0.2601, 0.9971], ["S", 0.8245, 0.2618, 0.1213], ["Mo", 0.3252, 0.929, 0.0579], ["S", 0.9913, 0.5953, 0.9949], ["S", 0.9914, 0.5964, 0.1203], ["Mo", 0.1584, 0.0955, 0.0584], ["S", 0.8255, 0.7632, 0.9948], ["S", 0.8249, 0.7618, 0.1208], ["Mo", 0.3258, 0.429, 0.0581], ["S", 0.9921, 0.0959, 0.9955], ["S", 0.9918, 0.0946, 0.1216], ["Mo", 0.492, 0.7616, 0.0578], ["S", 0.1583, 0.428, 0.9954], ["S", 0.16, 0.4301, 0.1211], ["Mo", 0.4923, 0.2622, 0.058], ["S", 0.1586, 0.9295, 0.9951], ["S", 0.1584, 0.9286, 0.121], ["Mo", 0.6587, 0.5955, 0.0574], ["S", 0.3252, 0.2619, 0.9953], ["S", 0.3258, 0.2623, 0.121], ["Mo", 0.8254, 0.929, 0.0583], ["S", 0.4916, 0.595, 0.9948], ["S", 0.4929, 0.5955, 0.1207], ["Mo", 0.6573, 0.0939, 0.059], ["S", 0.3252, 0.7622, 0.9948], ["S", 0.326, 0.7624, 0.1202], ["Mo", 0.8243, 0.4288, 0.0581], ["S", 0.4927, 0.0954, 0.9953], ["S", 0.4908, 0.0951, 0.1213], ["Mo", 0.9917, 0.7628, 0.0578], ["S", 0.6584, 0.4282, 0.9946], ["S", 0.6581, 0.4296, 0.1206], ["Mo", 0.9928, 0.2617, 0.0589], ["S", 0.6584, 0.9288, 0.9956], ["S", 0.6579, 0.9272, 0.1214], ["Hf", 0.9437, 0.3502, 0.3918], ["O", 0.5113, 0.0597, 0.4248], ["O", 0.0541, 0.2601, 0.2496], ["Hf", 0.7423, 0.9926, 0.7806], ["Hf", 0.289, 0.6533, 0.4293], ["O", 0.0811, 0.0641, 0.4355], ["O", 0.3615, 0.7693, 0.4985], ["O", 0.7356, 0.5016, 0.6164], ["O", 0.0135, 0.7824, 0.3421], ["O", 0.6485, 0.9051, 0.4445], ["O", 0.0329, 0.6203, 0.5811], ["Hf", 0.0263, 0.3144, 0.5267], ["O", 0.7177, 0.3842, 0.2429], ["Hf", 0.6904, 0.4149, 0.453], ["O", 0.1823, 0.3929, 0.5873], ["O", 0.603, 0.7653, 0.7895], ["Hf", 0.3563, 0.2997, 0.737], ["Hf", 0.0779, 0.3374, 0.7576], ["Hf", 0.8284, 0.1246, 0.6362], ["O", 0.5453, 0.531, 0.7377], ["O", 0.7428, 0.2445, 0.6575], ["Hf", 0.9199, 0.6826, 0.6308], ["O", 0.2201, 0.3186, 0.4892], ["Hf", 0.3289, 0.052, 0.6269], ["Hf", 0.4317, 0.1681, 0.3834], ["O", 0.1354, 0.1831, 0.7483], ["Hf", 0.3448, 0.562, 0.5391], ["Hf", 0.6999, 0.2579, 0.3056], ["O", 0.7211, 0.0414, 0.8679], ["O", 0.0003, 0.5883, 0.6816], ["O", 0.1781, 0.6655, 0.2389], ["Hf", 0.4116, 0.6365, 0.7527], ["O", 0.9607, 0.0332, 0.6585], ["O", 0.3319, 0.3772, 0.6689], ["O", 0.1626, 0.4499, 0.3973], ["Sr", 0.5763, 0.5834, 0.6391], ["O", 0.1542, 0.5261, 0.5035], ["Hf", 0.3524, 0.9559, 0.7894], ["O", 0.1489, 0.7288, 0.441], ["O", 0.4238, 0.9661, 0.6756], ["O", 0.9146, 0.9396, 0.2688], ["Hf", 0.8146, 0.4488, 0.8172], ["O", 0.6956, 0.6057, 0.3026], ["Hf", 0.843, 0.7936, 0.3259], ["O", 0.9259, 0.6473, 0.7842], ["Hf", 0.1832, 0.267, 0.4076], ["Hf", 0.0929, 0.5029, 0.6344], ["O", 0.9023, 0.1849, 0.7878], ["O", 0.6467, 0.0024, 0.5959], ["O", 0.8764, 0.9069, 0.7748], ["O", 0.0202, 0.2979, 0.6753], ["O", 0.4853, 0.7279, 0.6817], ["O", 0.45, 0.4518, 0.5568], ["Hf", 0.5765, 0.965, 0.3766], ["O", 0.6964, 0.3126, 0.5169], ["O", 0.7607, 0.1637, 0.3698], ["Hf", 0.669, 0.3116, 0.5981], ["Hf", 0.1496, 0.2243, 0.6395], ["O", 0.7521, 0.9323, 0.3466], ["Hf", 0.8912, 0.0981, 0.2919], ["O", 0.7204, 0.0322, 0.7043], ["Sr", 0.5471, 0.0285, 0.5121], ["O", 0.0863, 0.8707, 0.5093], ["Hf", 0.9882, 0.9481, 0.5604], ["O", 0.0195, 0.4736, 0.7961], ["Hf", 0.4623, 0.8411, 0.6257], ["Hf", 0.0295, 0.951, 0.7175], ["Hf", 0.7358, 0.6749, 0.7735], ["O", 0.3301, 0.9016, 0.5766], ["O", 0.4416, 0.6104, 0.4625], ["O", 0.9143, 0.3382, 0.5846], ["O", 0.2066, 0.1312, 0.5767], ["O", 0.4162, 0.1555, 0.7631], ["O", 0.1947, 0.5443, 0.7104], ["O", 0.2845, 0.6533, 0.6015], ["O", 0.5421, 0.727, 0.5621], ["O", 0.7134, 0.3342, 0.7579], ["Sr", 0.9808, 0.4351, 0.2288], ["Sr", 0.244, 0.8427, 0.3069], ["O", 0.3169, 0.9566, 0.8661], ["O", 0.2502, 0.9868, 0.3844], ["O", 0.3918, 0.782, 0.3679], ["O", 0.9299, 0.213, 0.4587], ["O", 0.6335, 0.341, 0.3701], ["O", 0.293, 0.4312, 0.7804], ["Hf", 0.0735, 0.8651, 0.421], ["O", 0.4612, 0.1789, 0.5652], ["O", 0.5021, 0.0783, 0.321], ["O", 0.6986, 0.5399, 0.8322], ["O", 0.3113, 0.7483, 0.7806], ["O", 0.6949, 0.5888, 0.475], ["Hf", 0.653, 0.7392, 0.4945], ["O", 0.852, 0.7403, 0.6982], ["O", 0.9713, 0.1346, 0.5712], ["O", 0.846, 0.9223, 0.5005], ["Hf", 0.598, 0.1619, 0.7178], ["O", 0.3242, 0.2687, 0.3627], ["O", 0.5073, 0.2367, 0.6616], ["O", 0.9109, 0.3991, 0.3196], ["O", 0.8816, 0.4562, 0.4336], ["Hf", 0.3619, 0.2699, 0.5247], ["O", 0.003, 0.1787, 0.3621], ["O", 0.5586, 0.0189, 0.7809], ["O", 0.8277, 0.7681, 0.5827], ["O", 0.8655, 0.8272, 0.407], ["O", 0.2316, 0.1111, 0.6816], ["O", 0.7613, 0.1484, 0.2577], ["O", 0.7765, 0.3094, 0.8775], ["O", 0.0873, 0.8851, 0.6281], ["O", 0.4611, 0.2727, 0.4569], ["Hf", 0.177, 0.7454, 0.5276], ["Hf", 0.0994, 0.6542, 0.7527], ["Hf", 0.8669, 0.0124, 0.4245], ["O", 0.1607, 0.8745, 0.7488], ["H", 0.7092, 0.4665, 0.25], ["H", 0.2545, 0.6836, 0.2152], ["H", 0.1492, 0.2804, 0.2545], ["H", 0.6527, 0.5231, 0.3254], ["H", 0.3137, 0.0254, 0.8888], ["H", 0.7992, 0.3267, 0.915], ["H", 0.6247, 0.9916, 0.8798], ["H", 0.7489, 0.1435, 0.8699]]}, "definitions": "The barrier for holes is the channel's valence edge less the insulator's, and that for electrons is the insulator's conduction edge less the channel's. By our own rule, the glass's valence edge passes over one filled level for every 20 anions, which in oxides usually puts it 0.2 to 0.7 eV under the highest, and with nitrogen can put it further. Its conduction edge passes over up to as many empty levels that are spread over fewer than ten atoms.", "run_times": ["r²SCAN and HSE06 on the channel in our DFT code, 2 runs (3 to 12 atoms): 8 to 30 s each on 16 vCPUs (AMD EPYC, Intel Xeon).", "melt, quench and vibrations of the glass with PET-MAD, 6 runs (99 atoms): 795 to 2,281 s each on 4 vCPUs (AMD EPYC, Intel Xeon).", "r²SCAN relaxation of the glass in our DFT code, 6 runs (99 atoms): 167 to 501 s each on 16 vCPUs (AMD EPYC, Intel Xeon).", "levels of the glass in our DFT code, once with HSE06 and twice with dielectric-dependent PBE0, 6 runs (99 atoms): 521 to 1,054 s each on 16 vCPUs (AMD EPYC).", "melt and quench of the film with PET-MAD, 16 runs (122 atoms): 1,901 to 2,333 s each on 4 vCPUs (AMD EPYC).", "relaxation of the sheet on the film with PET-MAD and D3, 16 runs (158 atoms): 383 to 559 s each on 4 vCPUs (AMD EPYC).", "r²SCAN+rVV10 relaxation of the stack in our DFT code, 15 runs (158 atoms): 84 to 326 s each on 16 vCPUs (AMD EPYC, Intel Xeon).", "r²SCAN+rVV10 relaxation of the stack in our DFT code, with no result as it stopped with an error, 2 runs: 316 to 386 s each on 16 vCPUs (AMD EPYC, Intel Xeon)."]}